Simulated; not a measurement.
{"formula": "Tl2Te3", "space_group": "Cc", "property": "relaxed structure and ground state", "method": {"name": "OFR2", "program": "VASP 6.6.1", "in_general": "The crystal is relaxed with density functional theory in VASP, a plane-wave PAW code, using OFR2, a meta-GGA functional that takes the density's Laplacian in place of the orbitals' kinetic energy, with spin. DFT starts from a learned potential's guess (PET-MAD or PET-OMat) where that lies near the starting structure, and from the starting structure too where the guess goes far. A few collinear magnetic orders are tried wherever a moment survives, and the relaxation keeps the starting symmetry unless such an order lowers it. All this is at 0 K, for perfectly ordered crystals, without zero-point energy, spin–orbit coupling, a Hubbard U or long-range dispersion forces. VASP gives the energies, forces and stresses, and our own optimiser moves the atoms and the cell, with the stress corrected for the finite cutoff. In our tests 14 of 17 magnets with up to four atoms gave a result, for 4 to 38 core-hours each, and most larger ones hadn't after three hours on 16 CPUs. Its stress missed its energy's slope by enough to move the volumes of elemental H, Mn and Fe by 4 to 5%, and its forces on Zr were noisy by up to 0.08 eV/Å. Two elements that it doesn't take here converged in it to energies that seem too low by over 0.1 eV per atom, and a compound could do the same.", "caveats": ["Spin–orbit coupling, which is left out, may narrow or close this gap. In our tests on 202 insulators with thallium, pooled over methods from PBE and r²SCAN to hybrids and G₀W₀, it took 0.15 eV off the gap in the median, and up to 1.0.", "In our tests this functional took one or more elements, which it isn't run on, to energies that seem too low by over 0.1 eV per atom. A compound could do the same."]}, "structure": {"cell": {"a": 11.874, "b": 6.704, "c": 10.191, "beta": 122.08}, "sites": [["Tl", "4a", 0, 0.0033, 0], ["Tl", "4a", 0.0748, 0.4187, 0.7471], ["Te", "4a", 0.269, 0.2347, 0.524], ["Te", "4a", 0.2854, 0.3486, 0.1425], ["Te", "4a", 0.3257, 0.0498, 0.8041]], "relaxed_in": "OFR2", "starting_structure": "a calculated one from the Materials Project", "before_relaxation": {"space_group": "Cc", "cell": {"a": 12.097, "b": 6.817, "c": 10.457, "beta": 122.33}, "sites": [["Tl", "4a", 0, 0.005, 0], ["Tl", "4a", 0.0784, 0.4161, 0.7489], ["Te", "4a", 0.2714, 0.2302, 0.5261], ["Te", "4a", 0.2907, 0.3603, 0.1401], ["Te", "4a", 0.3293, 0.0441, 0.7971]]}}, "values": {"volume_Å3_per_atom": 34.37, "density_g_per_cm3": 7.65, "formation_energy_eV_per_atom": -0.169, "band_gap_eV": 0.41, "least_direct_gap_eV": 0.7, "magnetic_order": "none"}, "notes_on_the_results": {"notes": ["Relaxed Tl₂Te₃: space group Cc, 10 atoms in the primitive cell, 34.37 Å³ per atom, 7.65 g/cm³", "Neighbours: Tl1 has 7 Te at 3.30 to 3.70 Å and 1 Tl at 3.57 Å [1 more Te at 4.16 Å]. Tl2 has 8 Te at 3.42 to 3.87 Å and 1 Tl at 3.57 Å [1 more Te at 4.19 Å]. Te1 has 3 Te (1 at 2.85, 1 at 3.01 and 1 at 3.27 Å) and 4 Tl at 3.37 to 3.75 Å. Te2 has 2 Te at 3.01 and 3.04 Å and 6 Tl at 3.30 to 3.70 Å. Te3 has 3 Te (1 at 2.85, 1 at 3.04 and 1 at 3.27 Å) and 5 Tl at 3.42 to 3.87 Å.", "DFT ends in this structure both from the starting structure and from a learned potential's guess.", "Formation energy: −0.169 eV per atom, from hcp Tl (space group P6_3/mmc) and trigonal Te (space group P3_121).", "Magnetism: no moments survive from a start with parallel spins.", "Band gap (OFR2): 0.41 eV, indirect, from a point near k = (0.43, 0, −0.57) to a point near k = (0, 0.44, 0). The least direct gap is 0.70 eV, at a point near k = (0.15, 0.53, −0.01). Spin–orbit coupling, which is left out, may narrow or close this gap. In our tests on 202 insulators with thallium, pooled over methods from PBE and r²SCAN to hybrids and G₀W₀, it took 0.15 eV off the gap in the median, and up to 1.0. Here k is in the reciprocal axes of the conventional cell."]}, "run_times": {"this_calculation": ["VASP, OFR2 single point, 2 runs (10 atoms, spin-polarised, light settings): 3.2 min (15 k-points) and 4.3 min (12 k-points) on 4 vCPUs (AMD EPYC).", "The learned potential PET-OMat, finite-difference Hessian to precondition DFT's relaxation, 3 runs (10 atoms): 9 s each on 4 vCPUs, summing to 27 s.", "VASP, OFR2 relaxation, 3 runs (10 atoms): from 5.9 min (60 k-points, 3 steps) to 36 min (36 k-points, 13 steps) on 16 vCPUs, summing to 50 min.", "VASP, OFR2 single point with band energies (10 atoms, 60 k-points, bands at 212 k-points): 8.8 min on 16 vCPUs (AMD EPYC).", "Together these used 16 vCPU-hours."]}}